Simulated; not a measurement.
{"formula": "C8H12N2O6", "space_group": "P2_1", "property": "spin–orbit splittings at the band edges", "method": {"name": "r²SCAN with spin–orbit coupling", "program": "dft", "known_error": "In our tests on 11 semiconductors with no atom heavier than tellurium, r²SCAN's split-off energies were typically 5% under the measured ones (in Carrier and Wei, arXiv:cond-mat/0403409), while its gaps are usually too narrow, and its spin splittings have had only one test against measurement (Sakano et al., arXiv:1205.3005)."}, "notes": ["The bands, and so the gap, were made self-consistent with spin–orbit coupling, with no atom moved.", "Coordinates of k are in the reciprocal axes of the conventional cell.", "The remaining notes are on the crystal's structure and ground state.", "The gap in r²SCAN+rVV10 is typically 20 to 30% too narrow, by our tests."], "values": {"r²SCAN_gap_without_the_coupling_eV": 4.66, "r²SCAN_gap_with_the_coupling_eV": 4.66, "valence_top_at": "zone-boundary point k = (0.5, 0, 0)", "conduction_bottom_at": "Γ", "valence_spin_splitting_meV": 0, "valence_spin_splitting_coefficient_α_eV_Å": "under 0.05", "conduction_spin_splitting_meV": 0, "conduction_spin_splitting_coefficient_α_eV_Å": "under 0.05"}, "structure": {"cell": {"a": 7.595, "b": 7.097, "c": 9.305, "beta": 105.01}, "sites": [["C", "2a", -0.0003, 0, 0.2736], ["C", "2a", 0.0923, 0.1837, 0.2471], ["C", "2a", 0.1724, 0.5441, 0.6744], ["C", "2a", 0.2523, 0.0464, 0.6868], ["C", "2a", 0.2636, 0.6139, 0.2525], ["C", "2a", 0.2704, 0.1469, 0.2053], ["C", "2a", 0.429, 0.5689, 0.3435], ["C", "2a", 0.4655, 0.6239, 0.1196], ["H", "2a", 0.0418, 0.3273, 0.0623], ["H", "2a", 0.1762, 0.3788, 0.8851], ["H", "2a", 0.0943, 0.9227, 0.3632], ["H", "2a", 0.1243, 0.264, 0.3517], ["H", "2a", 0.1324, 0.6257, 0.2748], ["H", "2a", 0.1912, 0.1619, 0.6137], ["H", "2a", 0.1919, 0.6836, 0.0196], ["H", "2a", 0.1928, 0.039, 0.781], ["H", "2a", 0.228, 0.914, 0.6255], ["H", "2a", 0.483, 0.536, 0.7283], ["H", "2a", 0.4704, 0.5366, 0.4604], ["H", "2a", 0.4726, 0.1412, 0.9719], ["O", "2a", 0.0268, 0.7882, 0.8672], ["O", "2a", 0.0438, 0.3903, 0.8577], ["O", "2a", 0.1549, 0.6146, 0.5502], ["O", "2a", 0.2908, 0.2054, 0.0867], ["O", "2a", 0.3217, 0.5012, 0.7696], ["O", "2a", 0.3913, 0.054, 0.304], ["N", "2a", 0.2902, 0.6476, 0.1145], ["N", "2a", 0.4477, 0.0763, 0.7418]], "relaxed_in": "r²SCAN+rVV10", "starting_structure": "a measured one from the Crystallography Open Database"}, "ground_state": {"method": "r²SCAN+rVV10", "program": "dft", "energy_above_hull_meV_per_atom": 194, "magnetic_order": "none"}, "notes_on_the_results": {"notes": ["Without the coupling, neither edge is a threefold level that lies clear of the other bands, so no split-off energy is given.", "Spins at the valence edge: the band's two branches lie within 1 meV of each other. Near the zone-boundary point k = (0.5, 0, 0) they have no splitting that is linear in k, or one with a coefficient under 0.05 eV Å.", "Spins at the conduction edge: the band's two branches lie within 1 meV of each other. Near Γ they have no splitting that is linear in k, or one with a coefficient under 0.05 eV Å.", "The remaining notes are on the crystal's structure and ground state.", "Its volume ends 8% smaller and its cell's b ends 6% shorter than in the measured structure from which it began. The calculation leaves out thermal and zero-point expansion."]}, "run_times": {"this_property": ["r²SCAN single point, 2 runs (56 atoms): 9 s (24 k-points) and 20 s (80 k-points) on 16 vCPUs (AMD EPYC).", "r²SCAN single point with band energies, 3 runs (56 atoms, 24 k-points): from 11 s (bands at 10 k-points) to 36 s (bands at 76 k-points) on 16 vCPUs (AMD EPYC), summing to 71 s.", "r²SCAN+SOC single point with band energies (56 atoms, 24 k-points, with a search for the band edges over many further k-points): 2.0 min on 16 vCPUs (AMD EPYC).", "Together these used 58 vCPU-minutes."]}}